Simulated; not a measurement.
{"formula": "Ba4Pd2Zn3", "space_group": "C2/m", "property": "magnetic ground state among collinear orders", "method": {"name": "r²SCAN", "program": "dft", "known_error": "On metals with no moment on V to Ni or in an f shell in our tests, it told rightly whether a magnet has a net moment or is an antiferromagnet in 4 of 7, gave moments to 7 of 18 that have no magnetic order, and made weak magnets' moments several times too large. Its competing phases and elements may have used any of our builds. Put on one zero, their energies agreed within 0.13 meV per atom in nine of ten, but about one magnetic run in fifty ended in another state."}, "notes": ["The moments are spins alone, and a site's is that within a sphere whose radius is about 0.4 of its atom's shortest bond.", "A label such as Zn1 counts that element's sites, in the structure's order."], "caution": "Some of these results are doubtful; see the notes after them.", "structure": {"cell": {"a": 17.176, "b": 4.27, "c": 7.946, "beta": 110.33}, "sites": [["Ba", "4i", 0.23, 0, 0.1868], ["Ba", "4i", 0.4215, 0, 0.6053], ["Pd", "4i", 0.4187, 0, 0.0468], ["Zn", "2a", 0, 0, 0], ["Zn", "4i", 0.0895, 0, 0.7713]], "relaxed_in": "r²SCAN", "starting_structure": "a calculated one from the Alexandria database"}, "values": {"magnetic_order": "antiferromagnetic", "kind_of_order_is_decided_in_this_method": true, "net_moment_μB_per_formula_unit": 0.0, "site_moments_μB": {"Pd": [0.03, -0.03], "Zn1": [0.01, -0.01], "Zn2": [0.02, -0.02]}, "list_of_orders": [{"order": "spins opposed in all of the Ba2–Ba2 pairs at 3.60 Å and none of the Ba1–Ba1 pairs at 3.90 Å", "energy_meV_per_magnetic_atom": -2.9}, {"order": "spins opposed in none of the Ba2–Ba2 pairs at 3.60 Å and half of the Ba1–Ba1 pairs at 3.90 Å", "energy_meV_per_magnetic_atom": -1.6}, {"order": "spins opposed in all of the Ba2–Ba2 pairs at 3.60 Å and half of the Ba1–Ba1 pairs at 3.90 Å", "energy_meV_per_magnetic_atom": -1.4}, {"order": "parallel spins", "energy_meV_per_magnetic_atom": 0}]}, "ground_state": {"method": "r²SCAN", "program": "dft", "energy_above_hull_meV_per_atom": 64}, "notes_on_the_results": {"notes": ["By their coarse meshes of k-points, the list's energies can be several meV off.", "Spins are parallel out to 4.73 Å, and opposed in all of the Pd–Zn2 pairs at 5.31 Å and in none of the Zn2–Zn2 pairs at 5.52 Å. Each spin is spread over several atoms or lies between them. The spin density's absolute value adds up to 1.12 μB per formula unit, and the moments within atomic spheres, without their signs, to 0.12. The state that counts as parallel spins has a net moment of 0.53 μB per formula unit, though part of that state's own spin density is opposed, so that its absolute value adds up to 1.03. DFT often gives a metal weak moments that the real one lacks, so this one's may not be real.", "This is the lowest state found from 16 collinear starts. The list's distances and energies, per magnetic atom, are from rougher runs with fewer k-points, on the structure relaxed from parallel spins. The order that ends lowest has all of Pd–Zn2 at 5.28 Å opposed. With the two compared states relaxed and with the full k-points, this state lies 7.6 meV per magnetic atom below parallel spins. Most of the moment lies outside the spheres of the atoms that count as magnetic, so these energies aren't couplings between those atoms' spins. The list leaves out the starts that lost their opposed spins, or that were compared only on other k-points. With the full k-points, the start that is lowest in the list ends 4.3 meV per magnetic atom above this order, before either is relaxed. The atoms that count as magnetic here are all of the Pd and 2/3 of the Zn."]}}